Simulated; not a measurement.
{"material": "amorphous Sb₃₇Ge₁₈Te₄₅", "family": "selector and phase-change alloys", "design": {"base": "Te", "second": "Sb", "second_percent": 37, "third": "Ge", "third_percent": 18, "fourth": null, "fourth_percent": 0}, "nominal_atomic_percent": {"Ge": 18.0, "Sb": 37.0, "Te": 45.0}, "method": "One cell of this glass, which learned potentials quenched from the melt and DFT then relaxed. One cell's values scatter about the glass's. The melts were cooled under a load, which was chosen to bring six trial glasses near their measured densities. So fast a quench leaves more disorder than a real glass has, and the composition may really crystallise or unmix. The cells were relaxed in r²SCAN+rVV10 at one k-point, without spin, first by VASP and then more tightly by our DFT code, which moved this cell's atoms by up to 0.08 Å. The density, the neighbours, the spectrum and HSE06's levels are our DFT code's, of the cells as it left them. The moduli, the formation energy and any dielectric constant are VASP's, of the cells as VASP had left them. A cell counts as relaxed if no force is over 0.15 eV/Å. A learned potential proposes how the ions follow a strain or a field, and directions in which it slides are pinned. That can leave one cell's modulus a fifth too high. The moduli are Voigt's averages, an upper bound. Neighbours are counted within 0.4 Å of the sum of their covalent radii but not across four-membered rings, and their means are over the atoms. The mean bond length averages each kind of bond's median. The formation energy is from the elements' crystals and molecules, whose runs had their own cutoff and k-meshes, with no correction. The electrons' responses are plain r²SCAN's. The spectrum is our DFT code's, of independent electrons on a 2×2×2 mesh, with the empty bands raised by HSE06's shift. Tauc's line is fitted where α is 100,000 to 400,000 per cm. The index is at 1550 nm, from that spectrum alone. The index leaves out the defects' absorption, below the Tauc gap or under 0.25 eV in r²SCAN. A nearly gapless cell's index can be a fifth from the others'. In plain r²SCAN this cell's gap is 0.30 eV at Γ, but 0.11 eV on the spectrum's mesh, so a gap at Γ overstates its band gap.", "check_against_measurements": {"summary": "Against measurements on chalcogenide films and glasses, this method's mean error, and its root-mean-square error in a change, were: density 3% low and 4% (32 cases, and 1 with no value); Young's modulus 14% low and 20% (32 cases); index 7% high and 11% (18 cases); dielectric constant κ 4% high and 24% (8 cases, and 2 with no value); Tauc gap 22% low and 29% (27 cases). Over amorphous materials of all sorts, they were 1% high and 2% for 50 bond lengths, and 1% high and 13% for 53 coordination numbers. Between like materials the Tauc gap did no better than predicting no change. There were too few cases to judge dielectric constant κ. No formation energy or thermal conductivity was compared. The check didn't have our DFT code's relaxation, spectra and levels, so the errors with those are untested.", "properties": {"density": {"bar": "met", "least_change_taken_as_resolved": "10%"}, "Young's modulus": {"bar": "missed, with an error in a change of 20%, against a bar of 13% and 44% for predicting no change", "least_change_taken_as_resolved": "22%"}, "refractive index": {"bar": "missed, with an error in a change of 11%, against a bar of 3.5% and 22% for predicting no change", "least_change_taken_as_resolved": "13%"}, "mean bond length": {"bar": "missed, with an error in a change of 2.7% among films, against a bar of 2% and 22% for predicting no change", "least_change_taken_as_resolved": "4%"}, "mean coordination number": {"bar": "missed, with an error in a change of 13% (15% among films), against a bar of 10% and 69% for predicting no change", "least_change_taken_as_resolved": "17%"}}, "failed": {"Tauc gap, between like materials": "an error in a change of 29%, against a bar of 9% and 24% for predicting no change"}}, "atoms_in_the_cell": {"Ge": 18, "Sb": 38, "Te": 46}, "density_g_per_cm3": 5.881, "youngs_modulus_gpa": null, "mean_coordination": 2.902, "mean_bond_length_angstrom": 2.829, "formation_energy_ev_per_atom": 0.056, "refractive_index": 5.327, "tauc_gap_ev": 0.454, "bulk_modulus_gpa": null, "shear_modulus_gpa": null, "hse06_gap_between_levels_at_gamma_ev": 0.456, "failures": ["It gave no response to a field. As VASP had left it, its gap in r²SCAN is under 0.25 eV, which is too narrow for a finite field."], "structure_from_the_learned_potential": {"cubic_cell_side_angstrom": 14.763, "positions_angstrom": {"Ge": [[13.216, 2.253, 3.658], [12.596, 2.758, 13.878], [1.0, 4.905, 1.378], [11.553, 2.253, 11.62], [9.88, 6.121, 14.18], [4.871, 11.337, 4.33], [3.217, 8.261, 2.483], [7.36, 13.259, 7.499], [5.824, 10.767, 0.349], [9.736, 12.382, 7.513], [12.088, 6.259, 10.191], [8.237, 4.781, 9.391], [14.696, 1.568, 14.654], [12.225, 5.074, 14.605], [12.985, 13.535, 13.103], [10.27, 3.193, 8.401], [8.289, 2.58, 13.689], [11.138, 14.222, 6.487]], "Sb": [[8.553, 9.947, 13.552], [5.041, 7.806, 9.345], [4.452, 11.884, 10.537], [1.682, 4.81, 13.486], [2.005, 6.028, 5.583], [12.116, 14.752, 2.283], [1.879, 1.892, 12.86], [0.636, 12.854, 10.578], [14.274, 13.807, 0.668], [4.04, 3.464, 8.768], [10.749, 11.581, 9.876], [11.814, 10.027, 3.272], [7.838, 0.105, 1.449], [7.206, 8.233, 3.363], [12.273, 9.162, 7.499], [5.75, 14.462, 3.504], [3.129, 6.808, 11.263], [7.503, 8.902, 7.266], [14.3, 11.099, 6.843], [4.875, 4.9, 14.19], [9.075, 8.888, 9.698], [13.452, 6.131, 1.985], [12.922, 7.881, 4.953], [7.599, 0.392, 9.508], [9.71, 12.896, 2.527], [10.553, 1.228, 0.082], [13.754, 8.339, 0.094], [4.257, 14.673, 9.453], [2.119, 10.472, 13.37], [10.36, 13.849, 12.838], [3.4, 14.203, 1.852], [1.363, 13.471, 3.824], [0.548, 2.703, 7.223], [6.064, 1.361, 12.543], [5.143, 14.697, 6.647], [10.374, 5.845, 3.963], [8.456, 2.722, 4.576], [1.008, 8.826, 11.092]], "Te": [[14.205, 10.481, 1.873], [9.537, 4.178, 11.899], [3.115, 2.75, 6.049], [7.889, 11.324, 11.167], [10.114, 6.498, 8.215], [14.27, 4.784, 5.478], [3.439, 11.338, 1.897], [12.72, 12.348, 4.766], [2.186, 10.535, 9.141], [14.058, 0.528, 11.461], [13.627, 11.126, 12.348], [5.634, 2.501, 3.557], [1.656, 0.004, 8.575], [6.802, 13.538, 14.027], [9.94, 7.735, 1.771], [7.215, 7.142, 11.062], [1.763, 7.864, 14.683], [5.365, 5.671, 7.568], [6.948, 2.21, 7.409], [5.661, 7.958, 0.976], [11.129, 3.188, 5.928], [10.385, 0.559, 9.092], [7.408, 4.379, 0.667], [3.108, 5.516, 2.897], [13.895, 5.78, 12.595], [10.252, 3.508, 2.284], [9.449, 10.36, 5.831], [13.144, 12.949, 8.626], [14.129, 7.361, 8.711], [5.829, 11.13, 7.776], [4.213, 2.123, 14.707], [12.656, 3.641, 9.557], [4.689, 8.685, 4.953], [4.579, 9.309, 12.547], [7.373, 11.065, 2.586], [8.88, 14.519, 4.927], [7.754, 5.633, 4.953], [5.47, 4.146, 11.508], [1.673, 4.794, 9.56], [0.915, 8.597, 4.776], [2.896, 12.498, 5.935], [10.57, 11.641, 14.645], [2.948, 13.295, 12.584], [10.672, 8.216, 12.567], [14.467, 0.571, 5.439], [0.902, 2.403, 2.228]]}}, "structure_relaxed_by_dft": {"cubic_cell_side_angstrom": 14.937, "positions_angstrom": {"Ge": [[13.281, 2.364, 3.864], [12.674, 2.819, 14.073], [0.926, 4.94, 1.356], [11.744, 2.219, 11.792], [9.997, 6.305, 14.225], [4.798, 11.52, 4.603], [2.992, 8.396, 2.491], [7.553, 13.464, 7.577], [5.52, 10.926, 0.583], [9.907, 12.405, 7.472], [12.255, 6.302, 10.297], [8.571, 4.636, 9.359], [14.696, 1.611, 0.09], [12.324, 5.164, 14.668], [13.125, 13.715, 13.309], [10.575, 3.153, 8.49], [8.364, 2.666, 13.778], [11.343, 14.277, 6.565]], "Sb": [[8.684, 10.169, 13.541], [5.12, 7.881, 9.401], [4.698, 11.862, 10.577], [1.636, 4.663, 13.613], [1.962, 5.913, 5.661], [12.039, 0.071, 2.31], [1.74, 1.765, 13.231], [0.765, 13.066, 10.676], [14.232, 14.024, 0.799], [4.001, 3.516, 8.908], [11.182, 11.301, 9.638], [11.894, 10.011, 3.348], [7.92, 14.84, 1.382], [6.87, 8.468, 3.509], [12.589, 9.282, 7.591], [5.983, 14.634, 3.551], [3.314, 7.004, 11.469], [7.555, 9.003, 7.262], [14.65, 11.225, 6.857], [5.046, 4.967, 14.014], [9.137, 8.904, 9.715], [13.53, 6.182, 1.906], [13.038, 7.878, 5.035], [7.781, 0.307, 9.765], [9.875, 13.04, 2.594], [10.569, 1.32, 0.043], [13.928, 8.383, 0.035], [4.604, 14.688, 9.548], [2.329, 10.575, 13.557], [10.5, 14.131, 13.027], [3.64, 14.367, 1.855], [1.551, 13.668, 3.821], [0.478, 2.532, 7.227], [6.147, 1.278, 12.686], [5.316, 0.041, 6.769], [10.333, 6.048, 3.789], [8.511, 2.829, 4.772], [1.209, 9.07, 11.286]], "Te": [[14.176, 10.537, 1.816], [9.727, 4.166, 11.932], [3.028, 2.912, 6.105], [8.356, 11.682, 11.175], [10.337, 6.621, 8.299], [14.344, 4.697, 5.55], [3.12, 11.574, 2.194], [12.878, 12.292, 4.816], [2.369, 10.618, 9.235], [14.284, 0.479, 11.638], [13.854, 11.374, 12.431], [5.782, 2.483, 3.658], [1.971, 0.631, 9.287], [6.562, 13.461, 14.319], [9.882, 7.874, 1.62], [7.293, 7.285, 11.134], [1.758, 7.88, 14.864], [5.317, 5.721, 7.66], [7.11, 2.269, 7.807], [5.408, 8.012, 1.111], [11.263, 3.345, 6.004], [10.58, 0.541, 9.086], [7.48, 4.508, 0.499], [2.974, 5.641, 2.947], [14.119, 5.766, 12.709], [10.202, 3.593, 2.397], [9.496, 10.425, 5.793], [13.419, 13.066, 8.68], [14.273, 7.377, 8.812], [5.98, 11.324, 7.6], [4.297, 2.266, 14.867], [12.894, 3.651, 9.755], [4.502, 8.828, 5.092], [4.84, 9.552, 12.734], [7.243, 11.191, 2.629], [9.138, 14.743, 4.957], [7.832, 5.744, 5.048], [5.776, 3.95, 11.472], [1.835, 5.083, 9.822], [0.786, 8.614, 4.912], [2.887, 12.942, 6.155], [10.639, 11.86, 14.78], [3.154, 13.288, 12.546], [10.802, 8.468, 12.641], [14.467, 0.494, 5.507], [0.785, 2.495, 2.353]]}}, "structure_as_vasp_had_left_it": {"cubic_cell_side_angstrom": 14.944, "positions_angstrom": {"Ge": [[13.27, 2.374, 3.863], [12.683, 2.81, 14.084], [0.926, 4.952, 1.351], [11.742, 2.198, 11.801], [9.98, 6.296, 14.237], [4.789, 11.543, 4.564], [2.978, 8.435, 2.485], [7.568, 13.464, 7.591], [5.529, 10.971, 0.55], [9.926, 12.4, 7.48], [12.229, 6.282, 10.324], [8.53, 4.666, 9.386], [14.712, 1.604, 0.098], [12.311, 5.153, 14.696], [13.138, 13.694, 13.337], [10.556, 3.158, 8.502], [8.364, 2.656, 13.79], [11.379, 14.267, 6.585]], "Sb": [[8.652, 10.167, 13.553], [5.106, 7.866, 9.368], [4.732, 11.858, 10.588], [1.628, 4.669, 13.607], [2.007, 5.882, 5.654], [12.067, 0.057, 2.327], [1.743, 1.763, 13.234], [0.78, 13.055, 10.696], [14.268, 14.013, 0.815], [4.013, 3.489, 8.896], [11.207, 11.302, 9.652], [11.916, 10.008, 3.359], [7.964, 14.884, 1.434], [6.88, 8.486, 3.468], [12.596, 9.277, 7.611], [6.005, 14.682, 3.604], [3.292, 6.991, 11.449], [7.554, 8.996, 7.249], [14.696, 11.198, 6.882], [5.037, 5.0, 13.986], [9.133, 8.923, 9.715], [13.533, 6.199, 1.915], [13.065, 7.862, 5.043], [7.79, 0.303, 9.782], [9.895, 13.041, 2.631], [10.575, 1.302, 0.065], [13.905, 8.396, 0.016], [4.607, 14.703, 9.58], [2.321, 10.571, 13.552], [10.504, 14.106, 13.058], [3.652, 14.439, 1.902], [1.536, 13.708, 3.832], [0.468, 2.544, 7.237], [6.14, 1.287, 12.689], [5.321, 0.021, 6.786], [10.355, 6.076, 3.781], [8.534, 2.864, 4.777], [1.185, 9.068, 11.269]], "Te": [[14.198, 10.537, 1.816], [9.723, 4.165, 11.946], [3.022, 2.884, 6.088], [8.327, 11.685, 11.185], [10.33, 6.627, 8.305], [14.369, 4.706, 5.548], [3.115, 11.634, 2.154], [12.916, 12.277, 4.834], [2.36, 10.635, 9.233], [14.286, 0.464, 11.664], [13.854, 11.344, 12.453], [5.786, 2.529, 3.681], [1.953, 0.567, 9.253], [6.612, 13.528, 14.349], [9.876, 7.9, 1.612], [7.282, 7.262, 11.107], [1.732, 7.882, 14.853], [5.32, 5.696, 7.628], [7.121, 2.259, 7.807], [5.396, 8.054, 1.074], [11.277, 3.375, 6.016], [10.592, 0.535, 9.092], [7.469, 4.524, 0.482], [2.992, 5.665, 2.92], [14.102, 5.764, 12.719], [10.203, 3.613, 2.384], [9.519, 10.417, 5.795], [13.454, 13.056, 8.701], [14.263, 7.352, 8.845], [5.983, 11.328, 7.575], [4.294, 2.302, 14.869], [12.893, 3.638, 9.762], [4.503, 8.849, 5.062], [4.825, 9.526, 12.707], [7.238, 11.224, 2.621], [9.177, 14.772, 4.978], [7.847, 5.774, 5.041], [5.769, 3.953, 11.446], [1.828, 5.05, 9.797], [0.81, 8.613, 4.945], [2.883, 12.941, 6.155], [10.629, 11.834, 14.81], [3.197, 13.286, 12.567], [10.77, 8.46, 12.629], [14.452, 0.498, 5.517], [0.789, 2.507, 2.361]]}}, "notes_on_the_results": {"why_null": "Values of youngs_modulus_gpa, bulk_modulus_gpa and shear_modulus_gpa that aren't known to be sound are left out."}, "run_times": ["melt and quench on a learned NEP in LAMMPS, and an anneal on PET-MAD-S 1.6, 6 runs (98 to 102 atoms): 828 to 1,174 s each on 4 vCPUs (AMD EPYC).", "r²SCAN+rVV10 relaxation in our DFT code, 6 runs (98 to 102 atoms): 66 to 269 s each on 8 vCPUs (AMD EPYC).", "r²SCAN optical spectrum and HSE06 levels in our DFT code, 6 runs (98 to 102 atoms): 107 to 218 s each on 16 vCPUs (AMD EPYC, Intel Xeon)."]}